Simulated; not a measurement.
{"formula": "AgGaTe2", "space_group": "I-42d", "property": "relaxed structure and ground state", "method": {"name": "optB86b-vdW", "program": "VASP 6.6.1", "in_general": "The crystal is relaxed with density functional theory in VASP, a plane-wave PAW code, using optB86b-vdW, a nonlocal van der Waals functional, with spin. DFT starts from a learned potential's guess (PET-MAD or PET-OMat) where that lies near the starting structure, and from the starting structure too where the guess goes far. A few collinear magnetic orders are tried wherever a moment survives, and the relaxation keeps the starting symmetry unless such an order lowers it. All this is at 0 K, for perfectly ordered crystals, without zero-point energy, spin–orbit coupling or a Hubbard U. VASP gives the energies, forces and stresses, and our own optimiser moves the atoms and the cell, with the stress corrected for the finite cutoff.", "caveats": ["Spin–orbit coupling, which is left out, may narrow or close this gap. In our tests on 257 tellurides, pooled over methods from PBE and r²SCAN to hybrids and G₀W₀, it took 0.2 eV off the gap in the median, and up to 0.6."]}, "values": {"volume_Å3_per_atom": 30.77, "density_g_per_cm3": 5.84, "formation_energy_eV_per_atom": -0.208, "band_gap_eV": 0.17, "least_direct_gap_eV": 0.17, "magnetic_order": "none"}, "structure": {"cell": {"a": 6.361, "c": 12.167}, "sites": [["Ag", "4a", 0, 0, 0], ["Ga", "4b", 0, 0, 0.5], ["Te", "8d", 0.2648, 0.25, 0.125]], "relaxed_in": "optB86b-vdW", "starting_structure": "a measured one from the Crystallography Open Database", "before_relaxation": {"space_group": "I-42d", "cell": {"a": 6.288, "c": 11.94}, "sites": [["Ag", "4a", 0, 0, 0], ["Ga", "4b", 0, 0, 0.5], ["Te", "8d", 0.26, 0.25, 0.125]]}}, "measured": ["Measured at an unlisted temperature: a = 6.288 Å and c = 11.940 Å (Hahn et al., Zeitschrift für anorganische und allgemeine Chemie, 1953; COD 1509354). The relaxed volume is 4.3% larger. In the measured cell, the relaxed fractional coordinates put every atom within 0.03 Å of its measured place."], "notes_on_the_results": {"notes": ["Relaxed AgGaTe₂: space group I-42d, 8 atoms in the primitive cell, 30.77 Å³ per atom, 5.84 g/cm³", "Neighbours: Ag has 4 Te at 2.77 Å [AgTe₄ tetrahedron]. Ga has 4 Te at 2.66 Å [GaTe₄ tetrahedron]. Te has 2 Ga at 2.66 Å and 2 Ag at 2.77 Å.", "Formation energy: −0.208 eV per atom, from fcc Ag (space group Fm-3m), α-Ga (space group Cmce) and trigonal Te (space group P3_121).", "Magnetism: no moments survive from a start with parallel spins.", "Band gap (optB86b-vdW): 0.17 eV, direct, at Γ. Spin–orbit coupling, which is left out, may narrow or close this gap. In our tests on 257 tellurides, pooled over methods from PBE and r²SCAN to hybrids and G₀W₀, it took 0.2 eV off the gap in the median, and up to 0.6."]}, "run_times": {"this_calculation": ["VASP, optB86b-vdW single point, 3 runs (8 atoms): from 37 s (16 k-points, spin-polarised, light settings) to 69 s (128 k-points) on 16 vCPUs, summing to 2.6 min.", "The learned potential PET-OMat, finite-difference Hessian to precondition DFT's relaxation (8 atoms): 8 s on 4 vCPUs (Intel Xeon).", "VASP, optB86b-vdW relaxation (8 atoms, 36 k-points, 3 steps): 99 s on 16 vCPUs (AMD EPYC).", "VASP, optB86b-vdW single point with band energies (8 atoms, 75 k-points, bands at 67 k-points): 1.9 min on 16 vCPUs (AMD EPYC).", "Together these used 98 vCPU-minutes."]}}